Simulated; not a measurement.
{"title": "On fluorinated wurtzite ZnO(10-10), with 11.9 F per nm², Al(CH₃)₂(OCH₃) hands one OCH₃ to one Zn atom, and leaves with one of the surface's halogen atoms", "sort": "barrier of a ligand exchange", "process": "A model of a step in thermal atomic layer etching. Materials and reagents are varied systematically, so this pair needn't be a known or workable etch.", "equation": "F* + Al(CH₃)₂(OCH₃) → OCH₃* + AlF(CH₃)₂", "notation": "A star marks what is bound to the surface. Each gas is the one written molecule, though some would condense or form dimers, as those of Al and Ga do strongly.", "surface": "fluorinated wurtzite ZnO(10-10), with 11.9 F per nm². The reacting atom is one of the top Zn atoms, chosen for its bonds to F. It starts with 4 F and 1 O as neighbours, of which no F is terminal. Only paths that hand the ligand to that atom were searched.", "series": [{"series": "On fluorides and fluorinated surfaces, Al(CH₃)₂(OCH₃) hands one OCH₃ to a metal atom, and leaves with one of the surface's halogen atoms", "what_changes": "the surface", "here": "fluorinated wurtzite ZnO(10-10), with 11.9 F per nm²"}, {"series": "On fluorinated wurtzite ZnO(10-10), with 11.9 F per nm², a reagent hands one OCH₃ to one Zn atom, and leaves with one of the surface's halogen atoms", "what_changes": "the reagent", "here": "Al(CH₃)₂(OCH₃)"}, {"series": "On fluorinated wurtzite ZnO(10-10), with 11.9 F per nm², Al(CH₃)₂L hands one L to one Zn atom, and leaves with one of the surface's halogen atoms", "what_changes": "the ligand L", "here": "OCH₃"}], "method": {"slab": "The slab was cut from the bulk crystal, with 4 bilayers, of which the lowest 2 are held. Some of the top layer's O were each exchanged for two F, at places that were sought with the learned potential PET-MAD and ranked in r²SCAN+rVV10. That layer is an oxyfluoride, with about a quarter of the F below the surface. Its back has the same ending, which is held too. For this record DFT relaxed all but the 72 held atoms of the slab's 144 (Zn₆₄O₄₈F₃₂), in a periodic cell of 12.23 by 12.23 Å at 116° (1.34 nm²) that is 30 Å high.", "dft": "Plane-wave PAW DFT, with a cutoff of 570 eV (around which the plane waves fade out), the Γ point alone, Gaussian smearing of 0.02 eV and a dipole correction. Each gas is one molecule in a box, at the same cutoff. Structures were converged on r²SCAN+rVV10's own forces, to 0.03 eV/Å unless a doubt says otherwise, by our optimiser, in which a learned potential only chooses the next point. Each energy is then a single point with a search for lower electronic states, magnetic ones included. The values in HSE06-D3(BJ), rev-vdW-DF2 and RPBE are such single points on r²SCAN+rVV10's structures, and not those methods' own minima or saddles. RPBE has no dispersion term, so can put a state that dispersion binds, as it does a large adsorbed molecule, far too high. The values on a finer k-mesh are single points on the same structures.", "search": "Paths were searched with the potential PET-MAD (PET-MAD-S 1.6, learned from r²SCAN without spin), with D3(BJ) added. From 16 choices of reacting atoms it relaxed 258 poses with the bonds half made, tried to climb from 52 of them to saddles, and drove the bonds from 20 other starts, and found 24 paths, repeats included. The choices were of these sorts: Al goes to a bridging F of the same Zn atom; Al goes to a bridging F that isn't bonded to that Zn atom. 5 of the lowest paths were then tried in the DFT run that gave the path that was first chosen. Each saddle has a negative curvature in DFT, and was followed down on both sides. A lower path, or another reaction altogether, may exist. Any barrier between the gas and the path's start wasn't searched for in DFT. Where a path's products lie above its saddle, it was ranked mostly by their energy in the potential. The potential also searched for deeper bound states, from about 30 starts in which the ligand had already passed. By the potential, none was deep enough for its rise to the products to exceed the path's largest.", "zero_point_terms": "They are harmonic, from the vibrations of 12 atoms at and around the reacting bonds, with all the others held. None is given for a value whose free molecule isn't wholly among those atoms.", "warnings": "The optimiser's points go through the program's interface for dynamics, which can warn of a trajectory's energy whenever the search jumps to an unrelated structure. A real change of electronic state at a given structure shows against its single point, and is then listed as a doubt."}, "known_errors": ["This sort missed our check against the temperatures at which chlorosilanes begin to exchange Cl for F on fluoride powders, which tests only an order. Over 14 cases, the path's highest point over the free reagent in r²SCAN+rVV10 put 16 of 22 like pairs (73%) in the measured order, where the mark was 75% and chance gives 50%. No other reagent or sort of surface was tested. Si(CH₃)₄, which doesn't react, lay above SiCl₄ on 5 of the 5 fluorides that have both values, where the mark was 5 of 6. No single step's measured barrier was found.", "A search with twice the effort and another seed led DFT to a highest saddle or a product over 0.1 eV lower in 8 of 28 repeated cases (by up to 1.19 eV), and to another sort of outcome in 3. On bare oxides alone, it found a lower one in 4 of 7. A finer k-mesh changed 14 cases' energies by 0.003 eV on average (0.4% of their mean size), and by at most 0.01.", "Molecules and crystals passed our check of the changes between like cases, against measured or tabulated enthalpies, which include the vibrations that these energies lack. r²SCAN+rVV10's mean errors, with their shares of the enthalpies' mean size, were 0.17 eV (5%) for 19 sublimations of halides, 0.10 eV (9%) for 13 gaseous dimers and adducts, 0.31 eV (33%) for 9 gas reactions that each exchange two to four F for Cl (half of it from InF₃ alone) and 0.33 eV (35%) for 4 reactions that form gaseous acetylacetonates. In the first two groups its values mostly lie above the enthalpies. On r²SCAN+rVV10's structures the four shares were 4, 8, 50 and 52% in HSE06-D3(BJ); 11, 10, 39 and 46% in rev-vdW-DF2; 43, 42, 41 and 53% in RPBE; 4, 5, 35 and 24% in ωB97M-V.", "Energies are electronic ones, extrapolated to no smearing, with no zero-point, thermal or entropy terms and no spin–orbit coupling. They hold for this slab and coverage, and the slab's size wasn't varied for this case."], "reacting_bonds": {"site_and_mechanism": "Al goes to a bridging F of the same Zn atom", "bonds_to_form": ["O154–Zn131", "Al145–F144"], "bonds_to_break": ["Al145–O154"], "bonds_free_to_break_or_stay": ["F144–Zn131"]}, "outcome": "One saddle was found on the path. The step's largest rise is from the path's start to the products apart. ", "values": [{"quantity": "barrier", "definition": "The energy of the saddle less that of the path's start.", "eV": {"r²SCAN+rVV10": 0.44, "HSE06-D3(BJ)": 0.51, "rev-vdW-DF2": 0.46, "RPBE": 0.64, "r²SCAN+rVV10 on a finer k-mesh": 0.44}, "agreement": "The slab's 3 methods with dispersion span 0.07 eV, or 16% of r²SCAN+rVV10's value.", "zero_point_term_to_add_eV": {"r²SCAN+rVV10": -0.02}}, {"quantity": "saddle's energy from the gas", "definition": "The energy of the saddle less that of the reactants apart. It's negative where the saddle lies below the gas's level.", "eV": {"r²SCAN+rVV10": -2.05, "HSE06-D3(BJ)": -1.82, "rev-vdW-DF2": -1.62, "RPBE": -0.18, "r²SCAN+rVV10 on a finer k-mesh": -2.04}, "agreement": "The slab's 3 methods with dispersion agree on the sign, and span 0.43 eV, or 21% of r²SCAN+rVV10's value. RPBE, without dispersion, has the same sign as r²SCAN+rVV10."}, {"quantity": "reverse barrier", "definition": "The energy of the saddle less that of the path's end.", "eV": {"r²SCAN+rVV10": 0.26, "HSE06-D3(BJ)": 0.33, "rev-vdW-DF2": 0.29, "RPBE": 0.48, "r²SCAN+rVV10 on a finer k-mesh": 0.26}, "agreement": "The slab's 3 methods with dispersion span 0.07 eV, or 27% of r²SCAN+rVV10's value.", "zero_point_term_to_add_eV": {"r²SCAN+rVV10": -0.01}}, {"quantity": "largest rise", "definition": "Each method's own largest rise from one state to a later one, between the reactants and the products, among the states that it calculated. In r²SCAN+rVV10 it's from the path's start to the products apart.", "eV": {"r²SCAN+rVV10": 1.97, "HSE06-D3(BJ)": 1.8, "rev-vdW-DF2": 1.54, "RPBE": 0.64, "r²SCAN+rVV10 on a finer k-mesh": 1.97}, "agreement": "The slab's 3 methods with dispersion span 0.43 eV, or 22% of r²SCAN+rVV10's value."}, {"quantity": "adsorption energy", "definition": "The energy of the path's start less that of the reactants apart. It's negative where the gas binds. That state is a chemically bound adduct, with Al145–F144 formed. Only places near the reacting sites were searched.", "eV": {"r²SCAN+rVV10": -2.49, "HSE06-D3(BJ)": -2.33, "rev-vdW-DF2": -2.07, "RPBE": -0.82, "r²SCAN+rVV10 on a finer k-mesh": -2.48}, "agreement": "The slab's 3 methods with dispersion agree on the sign, and span 0.42 eV, or 17% of r²SCAN+rVV10's value. RPBE, without dispersion, has the same sign as r²SCAN+rVV10."}, {"quantity": "reaction energy", "definition": "The energy of the products apart less that of the reactants apart. It's negative where the step releases energy. The surface after was relaxed from this path's end, and may not be in its lowest form.", "eV": {"r²SCAN+rVV10": -0.51, "HSE06-D3(BJ)": -0.53, "rev-vdW-DF2": -0.54, "RPBE": -0.41, "r²SCAN+rVV10 on a finer k-mesh": -0.51}, "agreement": "The slab's 3 methods with dispersion agree on the sign, and span 0.03 eV, or 6% of r²SCAN+rVV10's value. RPBE, without dispersion, has the same sign as r²SCAN+rVV10."}, {"quantity": "reaction energy before anything leaves", "definition": "The energy of the path's end less that of the reactants apart.", "eV": {"r²SCAN+rVV10": -2.3, "HSE06-D3(BJ)": -2.15, "rev-vdW-DF2": -1.91, "RPBE": -0.65, "r²SCAN+rVV10 on a finer k-mesh": -2.3}, "agreement": "The slab's 3 methods with dispersion agree on the sign, and span 0.39 eV, or 17% of r²SCAN+rVV10's value. RPBE, without dispersion, has the same sign as r²SCAN+rVV10."}, {"quantity": "desorption energy of what leaves", "definition": "The energy of the products apart less that of the path's end. It includes the surface's relaxation afterwards, and no barrier to it was searched for.", "eV": {"r²SCAN+rVV10": 1.79, "HSE06-D3(BJ)": 1.62, "rev-vdW-DF2": 1.37, "RPBE": 0.24, "r²SCAN+rVV10 on a finer k-mesh": 1.79}, "agreement": "The slab's 3 methods with dispersion agree on the sign, and span 0.42 eV, or 23% of r²SCAN+rVV10's value. RPBE, without dispersion, has the same sign as r²SCAN+rVV10."}, {"quantity": "reaction energy once the surface has settled", "definition": "The same equation's energy, with the surface after in the lowest form that a separate search found for the ligand on that atom. It was relaxed by DFT, at a cutoff of 570 eV throughout, and no path to it was calculated. This record's doubts don't cover that form.", "eV": {"r²SCAN+rVV10": -0.64, "rev-vdW-DF2": -0.67, "RPBE": -0.45, "HSE06-D3(BJ)": -0.63, "ωB97M-V": -0.65}, "agreement": "The slab's 4 methods with dispersion agree on the sign, and span 0.04 eV, or 6% of r²SCAN+rVV10's value. RPBE, without dispersion, has the same sign as r²SCAN+rVV10."}], "notes": ["The potential also found a route to the products apart with no saddle, whose top it puts at -0.8 eV, so the gas may be able to leave without crossing this one.", "The bond Al145–F144 is already made at the path's start, so the reagent is chemically bound there, and any barrier to that bond's forming is unknown.", "No rate is given, since the barrier or the vibrations that were calculated don't support one."], "states": {"about": "All of these are r²SCAN+rVV10's, unless a key names another method. An atom's number is its place in the cell, and a bonded neighbour is any atom within about 1.3 times the sum of the covalent radii, which at a saddle can be a mere contact. Energies count from the surface before the step, with any arriving gas far away. An imaginary wavenumber is from DFT's curvature along a direction that the optimiser's model gave, so its size is a lower limit. A slab's gap and edges are those of the whole thin slab at its k-points, surface states and underside included, so they aren't the material's own. Where a molecule has no bound empty level, its LUMO is a state of its box. The dipole is the whole cell's, and is positive where its positive end is on top.", "in_order": [{"state": "the surface before the step", "is": "a minimum", "lengths_Å": {"F144–Zn131": 1.94}, "bonded_neighbours_Å": {"Zn131": "F139 1.92, F144 1.94, F122 2.08, F107 2.23, O117 2.01", "F144": "Zn131 1.94, Zn133 1.94"}, "bader_charges_e": {"Zn131": 1.46, "F144": -0.74}, "gap_eV": {"r²SCAN+rVV10": 1.79, "HSE06-D3(BJ)": 3.08}, "band_edges_from_the_vacuum_eV": {"r²SCAN+rVV10": {"highest_filled": -7.93, "lowest_empty": -6.14}, "HSE06-D3(BJ)": {"highest_filled": -8.88, "lowest_empty": -5.8}}, "dipole_e_Å": -0.04}, {"state": "the arriving gas", "is": "a molecule of AlC₃H₉O", "lengths_Å": {"Al145–O154": 1.7}, "bonded_neighbours_Å": {"Al145": "O154 1.70, C150 1.94, C146 1.95", "O154": "C155 1.40, Al145 1.70"}, "bader_charges_e": {"Al145": 2.4, "O154": -1.43}, "homo_lumo_gap_eV": {"r²SCAN+rVV10": 5.98, "HSE06-D3(BJ)": 6.42}}, {"state": "the path's start", "is": "a minimum", "energy_eV": -2.49, "lengths_Å": {"O154–Zn131": 2.14, "Al145–F144": 1.78, "Al145–O154": 1.9, "F144–Zn131": 2.13}, "bonded_neighbours_Å": {"Zn131": "F139 1.94, F122 2.12, F144 2.13, F107 2.20, O117 2.02, O154 2.14", "F144": "Al145 1.78, Zn131 2.13", "Al145": "F144 1.78, O154 1.90, C150 1.94, C146 1.95", "O154": "C155 1.45, Al145 1.90, Zn133 2.05, Zn131 2.14"}, "bader_charges_e": {"Zn131": 1.45, "F144": -0.87, "Al145": 2.46, "O154": -1.32, "sum over the atoms from the gas": 0.18}, "gap_eV": {"r²SCAN+rVV10": 0.98, "HSE06-D3(BJ)": 1.94}, "dipole_e_Å": 0.29, "other_bonds_since_the_reactants": "Zn133–O154 formed, and Zn133–F144 parted"}, {"state": "the saddle", "is": "a saddle", "energy_eV": -2.05, "lengths_Å": {"O154–Zn131": 2.03, "Al145–F144": 1.79, "Al145–O154": 2.32, "F144–Zn131": 2.14}, "angles_deg": {"Al145–O154–Zn131": 97, "F144–Zn131–O154": 73, "O154–Al145–F144": 73, "Zn131–F144–Al145": 112}, "imaginary_wavenumber_per_cm": 108, "bonded_neighbours_Å": {"Zn131": "F139 1.94, F144 2.14, F122 2.15, F107 2.28, O154 2.03, O117 2.04", "F144": "Al145 1.79, Zn131 2.14, Zn113 2.17", "Al145": "F144 1.79, F143 2.10, C150 1.95, C146 1.96, O154 2.32", "O154": "C155 1.44, Zn133 2.00, Zn131 2.03, Al145 2.32"}, "bader_charges_e": {"Zn131": 1.45, "F144": -0.87, "Al145": 2.46, "O154": -1.25}, "gap_eV": {"r²SCAN+rVV10": 0.97, "HSE06-D3(BJ)": 1.93}, "dipole_e_Å": 0.36, "other_bonds_since_the_reactants": "Zn113–F144, Zn133–O154 and F143–Al145 formed, and Zn133–F144 parted"}, {"state": "the path's end", "is": "a minimum", "energy_eV": -2.3, "lengths_Å": {"O154–Zn131": 1.94, "Al145–F144": 1.78, "Al145–O154": 3.58, "F144–Zn131": 2.16}, "bonded_neighbours_Å": {"Zn131": "O154 1.94, O117 2.07, F139 1.94, F144 2.16, F122 2.23", "F144": "Al145 1.78, Zn131 2.16, Zn113 2.28", "Al145": "F144 1.78, F143 1.85, C150 1.94, C146 1.94", "O154": "C155 1.43, Zn133 1.93, Zn131 1.94"}, "bader_charges_e": {"Zn131": 1.45, "F144": -0.88, "Al145": 2.47, "O154": -1.2}, "gap_eV": {"r²SCAN+rVV10": 0.92, "HSE06-D3(BJ)": 1.88}, "dipole_e_Å": 0.27, "other_bonds_since_the_reactants": "Zn113–F144, Zn133–O154 and F143–Al145 formed, and Zn133–F144 parted"}, {"state": "the surface after the step", "is": "a minimum", "lengths_Å": {"O154–Zn131": 1.93}, "bonded_neighbours_Å": {"Zn131": "O154 1.93, O117 2.03, F139 1.94, F122 2.11, F107 2.22", "O154": "C155 1.43, Zn131 1.93, Zn133 1.93"}, "bader_charges_e": {"Zn131": 1.43, "O154": -1.2}, "gap_eV": {"r²SCAN+rVV10": 1.58, "HSE06-D3(BJ)": 2.81}, "band_edges_from_the_vacuum_eV": {"r²SCAN+rVV10": {"highest_filled": -7.29, "lowest_empty": -5.71}, "HSE06-D3(BJ)": {"highest_filled": -8.18, "lowest_empty": -5.37}}, "dipole_e_Å": 0.28, "other_bonds_since_the_reactants": "Zn133–O154 formed"}, {"state": "the leaving gas", "is": "a molecule of AlC₂H₆F", "lengths_Å": {"Al145–F144": 1.66}, "bonded_neighbours_Å": {"F144": "Al145 1.66", "Al145": "F144 1.66, C146 1.94, C150 1.94"}, "bader_charges_e": {"F144": -0.89, "Al145": 2.41}, "homo_lumo_gap_eV": {"r²SCAN+rVV10": 6.15, "HSE06-D3(BJ)": 6.7}}]}, "structures": {"about": "Positions in Å of the reacting groups and the atoms that hold them, with the vacuum along +z. The minima and saddles are r²SCAN+rVV10's. The slab is periodic in its plane, so two bonded atoms may be printed a cell apart.", "the path's start": "F107 -1.11 4.84 15.86; Zn113 -0.97 8.22 16.29; O117 0.67 7.16 16.30; F122 1.87 4.49 16.90; Zn131 0.17 5.61 17.49; Zn133 2.03 7.91 17.61; F139 -0.78 4.13 18.30; F143 -3.40 9.40 18.82; F144 -1.14 7.01 18.41; Al145 -0.25 7.31 19.92; C146 -0.04 9.22 20.22; H147 0.71 9.44 21.00; H148 0.25 9.79 19.34; H149 -0.99 9.64 20.58; C150 -0.77 6.02 21.28; H151 -1.78 6.25 21.66; H152 -0.80 5.00 20.90; H153 -0.11 6.03 22.16; O154 1.27 6.62 19.01; C155 2.28 5.93 19.80; H156 3.10 5.62 19.15; H157 2.67 6.60 20.57; H158 1.83 5.05 20.26", "the saddle": "F107 -1.11 4.82 15.87; Zn113 -0.96 8.17 16.13; O117 0.69 7.15 16.25; F122 1.86 4.51 16.96; Zn131 0.16 5.67 17.56; Zn133 1.94 7.94 17.67; F139 -0.81 4.18 18.33; F143 -2.86 8.96 18.77; F144 -1.41 7.08 17.95; Al145 -1.19 7.93 19.52; C146 -0.29 9.59 20.01; H147 0.35 9.40 20.88; H148 0.34 10.05 19.25; H149 -1.01 10.35 20.33; C150 -1.93 6.68 20.82; H151 -3.02 6.73 20.83; H152 -1.67 5.64 20.59; H153 -1.60 6.88 21.84; O154 0.84 6.93 19.01; C155 1.58 6.45 20.15; H156 2.51 5.97 19.83; H157 1.82 7.29 20.80; H158 0.97 5.73 20.69", "the path's end": "F107 -1.10 4.81 15.87; Zn113 -0.92 8.20 16.27; O117 0.70 7.15 16.32; F122 1.90 4.45 16.90; Zn131 0.19 5.67 17.67; Zn133 2.08 7.84 17.74; F139 -0.88 4.19 18.32; F143 -3.02 9.08 18.76; F144 -1.23 7.18 18.28; Al145 -1.80 8.07 19.71; C146 -0.45 9.32 20.33; H147 0.29 8.82 20.96; H148 0.10 9.79 19.50; H149 -0.87 10.14 20.92; C150 -2.83 6.81 20.78; H151 -3.75 6.50 20.28; H152 -2.25 5.90 20.97; H153 -3.12 7.22 21.75; O154 1.34 6.54 18.96; C155 2.21 5.83 19.84; H156 3.09 5.43 19.33; H157 2.56 6.51 20.63; H158 1.67 5.01 20.31"}, "doubts": ["Some of these results are doubtful; see the notes after them."], "notes_on_the_results": {"doubts": ["At the path's start the gas's O has already taken the site of F144, which has moved 2.2 Å. That move's saddle wasn't sought, and may lie above the given one."]}, "run_times": ["search for a molecule's low forms with the learned potential OrbMol-v2, 2 runs (10 to 14 atoms): 18 to 35 s each on 8 vCPUs (AMD EPYC).", "search for the step's paths with the learned potential PET-MAD and D3(BJ) (158 atoms): 7,525 s on 16 vCPUs (AMD EPYC).", "r²SCAN+rVV10 relaxation, with the learned potential PET-MAD choosing the steps, 14 runs (144 to 158 atoms): 44 to 523 s each on 16 vCPUs (AMD EPYC, AMD EPYC 9755, Intel Xeon, Intel Xeon 6975P-C).", "r²SCAN+rVV10 single point, with a search for lower electronic states, 25 runs (144 to 158 atoms): 77 to 571 s each on 16 vCPUs (AMD EPYC, AMD EPYC 9755, Intel Xeon).", "r²SCAN+rVV10 relaxation of a molecule in the DFT code, with the learned potential PET-MAD choosing the steps, 3 runs (10 to 14 atoms): 21 to 103 s each on 8 vCPUs (AMD EPYC, Intel Xeon).", "r²SCAN+rVV10 single point of a molecule in the DFT code, with a search for lower electronic states, 9 runs (10 to 14 atoms): 26 to 221 s each on 8 vCPUs (AMD EPYC, AMD EPYC 9755, Intel Xeon).", "r²SCAN+rVV10 search for saddles and their ends in the DFT code, with the learned potential PET-MAD choosing the steps, 2 runs (158 atoms): 793 to 3,174 s each on 16 vCPUs (AMD EPYC 9755, Intel Xeon).", "rev-vdW-DF2 single point of a molecule in the DFT code, with a search for lower electronic states, 4 runs (10 to 14 atoms): 22 to 185 s each on 8 vCPUs (AMD EPYC, Intel Xeon).", "RPBE single point of a molecule in the DFT code, with a search for lower electronic states, 4 runs (10 to 14 atoms): 12 to 37 s each on 8 vCPUs (AMD EPYC, AMD EPYC 9755, Intel Xeon).", "HSE06-D3(BJ) single point of a molecule in the DFT code, with a search for lower electronic states, 4 runs (10 to 14 atoms): 29 to 231 s each on 8 vCPUs (AMD EPYC, Intel Xeon).", "rev-vdW-DF2 single point, with a search for lower electronic states, 3 runs (144 to 148 atoms): 48 to 234 s each on 16 vCPUs (AMD EPYC, Intel Xeon).", "RPBE single point, with a search for lower electronic states, 3 runs (144 to 148 atoms): 33 to 145 s each on 16 vCPUs (AMD EPYC, Intel Xeon).", "HSE06-D3(BJ) single point, with a search for lower electronic states, 2 runs (144 to 148 atoms): 15 to 20 s each on one H100.", "rev-vdW-DF2 single points on 5 structures in the DFT code, with a search for lower electronic states (158 atoms): 487 s on 16 vCPUs (Intel Xeon 6975P-C).", "RPBE single points on 5 structures in the DFT code, with a search for lower electronic states (158 atoms): 599 s on 16 vCPUs (Intel Xeon).", "HSE06-D3(BJ) single points on 5 structures in the DFT code, with a search for lower electronic states (158 atoms): 98 s on one H100.", "r²SCAN+rVV10 single points on 5 structures in the DFT code, with a search for lower electronic states (158 atoms): 3,761 s on 16 vCPUs (Intel Xeon).", "r²SCAN+rVV10 force constants by finite differences in the DFT code, 11 runs (144 to 158 atoms): 522 to 1,852 s each on 16 vCPUs (AMD EPYC, AMD EPYC 9755, Intel Xeon).", "r²SCAN+rVV10 force constants by finite differences in the DFT code, 2 runs (10 to 14 atoms): 152 to 446 s each on 8 vCPUs (AMD EPYC, Intel Xeon).", "search for bound states with the learned potential PET-MAD and D3(BJ), 2 runs (158 atoms): 423 to 507 s each on 16 vCPUs (AMD EPYC, AMD EPYC 9755).", "rev-vdW-DF2 single points on 4 structures in the DFT code, with a search for lower electronic states (158 atoms): 550 s on 16 vCPUs (AMD EPYC 9755).", "RPBE single points on 4 structures in the DFT code, with a search for lower electronic states (158 atoms): 387 s on 16 vCPUs (AMD EPYC 9755).", "HSE06-D3(BJ) single points on 4 structures in the DFT code, with a search for lower electronic states (158 atoms): 72 s on one H100.", "r²SCAN+rVV10 single points on 4 structures in the DFT code, with a search for lower electronic states (158 atoms): 2,294 s on 16 vCPUs (AMD EPYC 9755).", "HSE06-D3(BJ) single point, with a search for lower electronic states (144 atoms): 15 s on one H200.", "ωB97M-V single point, with a search for lower electronic states (144 atoms): 29 s on one H200.", "search for low forms with the learned potential PET-MAD and D3(BJ) (148 atoms): 1,010 s on 16 vCPUs (AMD EPYC).", "ωB97M-V single point, with a search for lower electronic states (148 atoms): 2,742 s on 16 vCPUs (Intel Xeon).", "r²SCAN+rVV10 relaxation of a molecule in the DFT code, with the learned potential OrbMol-v2 choosing the steps, 2 runs (10 to 14 atoms): 28 to 31 s each on 16 vCPUs (AMD EPYC, Intel Xeon).", "a run of the DFT code that needed more memory, 2 runs (10 to 14 atoms): 49 to 145 s each on 8 vCPUs (AMD EPYC, Intel Xeon).", "ωB97M-V single point of a molecule in the DFT code, with a search for lower electronic states (14 atoms): 170 s on 16 vCPUs (AMD EPYC 9755).", "ωB97M-V single point of a molecule in the DFT code, with a search for lower electronic states (10 atoms): 19 s on one H200."]}